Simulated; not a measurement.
{"formula": "LiGaS2", "space_group": "Pna2_1", "property": "relaxed structure and ground state", "method": {"name": "SCAN", "program": "VASP 6.6.1", "in_general": "The crystal is relaxed with density functional theory in VASP, a plane-wave PAW code, using SCAN, a meta-GGA functional, with spin. DFT starts from a learned potential's guess (PET-MAD or PET-OMat) where that lies near the starting structure, and from the starting structure too where the guess goes far. A few collinear magnetic orders are tried wherever a moment survives, and the relaxation keeps the starting symmetry unless such an order lowers it. All this is at 0 K, for perfectly ordered crystals, without zero-point energy, spin–orbit coupling, a Hubbard U or long-range dispersion forces. VASP gives the energies, forces and stresses, and our own optimiser moves the atoms and the cell, with the stress corrected for the finite cutoff."}, "values": {"volume_Å3_per_atom": 19.94, "density_g_per_cm3": 2.93, "formation_energy_eV_per_atom": -1.176, "band_gap_eV": 3.61, "least_direct_gap_eV": 3.61, "magnetic_order": "none"}, "structure": {"cell": {"a": 6.525, "b": 7.843, "c": 6.234}, "sites": [["Li", "4a", 0.0856, 0.1226, 0], ["Ga", "4a", 0.0736, 0.6265, 0.0022], ["S", "4a", 0.0666, 0.6165, 0.3691], ["S", "4a", 0.0939, 0.1352, 0.3884]], "relaxed_in": "SCAN", "starting_structure": "a measured one from the Crystallography Open Database", "before_relaxation": {"space_group": "Pna2_1", "cell": {"a": 6.513, "b": 7.863, "c": 6.218}, "sites": [["Li", "4a", 0.083, 0.123, 0], ["Ga", "4a", 0.0735, 0.626, 0.0068], ["S", "4a", 0.0662, 0.6164, 0.3734], ["S", "4a", 0.0944, 0.1367, 0.392]]}}, "measured": ["Measured at an unlisted temperature: a = 6.513 Å, b = 7.863 Å and c = 6.218 Å (Isaenko et al., Crystal Research and Technology 38, 379, 2003; COD 1531588). The relaxed volume is 0.2% larger. In the measured cell, the relaxed fractional coordinates put every atom within 0.03 Å of its measured place."], "notes_on_the_results": {"notes": ["Relaxed LiGaS₂: space group Pna2_1, 16 atoms in the primitive cell, 19.94 Å³ per atom, 2.93 g/cm³", "Neighbours: Li has 4 S (1 at 2.41, 2 at 2.42 and 1 at 2.44 Å) [LiS₄ tetrahedron, angles 107 to 114°]. Ga has 4 S (1 at 2.27, 2 at 2.28 and 1 at 2.29 Å) [GaS₄ tetrahedron]. S1 has 2 Ga at 2.27 and 2.29 Å and 2 Li at 2.41 and 2.42 Å. S2 has 2 Ga at 2.28 Å and 2 Li at 2.42 and 2.44 Å. The shortest Li–Ga distance is 3.74 Å, Ga–Ga 3.79 Å and Li–Li 3.83 Å.", "Formation energy: −1.176 eV per atom, from bcc Li (space group Im-3m), α-Ga (space group Cmce) and orthorhombic S₈ (space group Fddd).", "Magnetism: no moments survive from a start with parallel spins.", "Band gap (SCAN): 3.61 eV, direct, at Γ."]}, "run_times": {"this_calculation": ["VASP, SCAN single point (16 atoms, 3×3×3 k-mesh, spin-polarised, light settings): 15 min on 4 vCPUs (Intel Xeon).", "VASP, SCAN single point (16 atoms, 72 k-points): 6.4 min on 16 vCPUs (AMD EPYC).", "The learned potential PET-OMat, finite-difference Hessian to precondition DFT's relaxation (16 atoms): 9 s on 4 vCPUs (AMD EPYC).", "VASP, SCAN relaxation (16 atoms, 3×3×3 k-mesh, 8 steps): 13 min on 16 vCPUs (AMD EPYC).", "VASP, SCAN single point with band energies (16 atoms, 36 k-points, bands at 59 k-points): 7.1 min on 16 vCPUs (AMD EPYC).", "Together these used 8.1 vCPU-hours."]}}